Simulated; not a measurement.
{"molecule": "TiH3(SH)", "what": "How trihydrido(sulfanyl)titanium ionises, takes up an electron and breaks into ions, in the gas", "formula": "H4STi", "ligands": {"SH": "sulfanyl"}, "about": "Each species is calculated as one molecule in vacuum, in its lowest form found. Molecules are chosen to fill series, and some have never been made.", "series": ["The ions of MH3(SH), in the gas", "The ions of TiH3X, in the gas", "The ions of TiH₄₋ₙ(SH)ₙ, in the gas", "Ions by the loss of H from MH3(SH), in the gas", "Ions by the loss of H from TiH3X, in the gas", "Ions by the loss of SH from MH3(SH), in the gas", "Ions by the loss of X from TiH3X, in the gas"], "method": {"program": "PySCF 2.15.1, with density fitting. Our own code converges most of its orbitals, by direct minimisation, moves the atoms, and does some of its sums in a faster order.", "structures": "Relaxed in ωB97X-D3(BJ) and def2-TZVP (def2-SVP on C and H past 12 atoms), with core potentials beyond Kr, and with diffuse s and p functions for an anion. Differences of its forces gave the harmonic vibrations. Hirshfeld's charges and spins rest on spherical, spin-restricted Hartree–Fock atoms in their ground configurations, with fractional fillings.", "search": "A neutral's shapes, conformers and spins were searched with the learned potential OrbMol-v2, and then with DFT. Each ion was relaxed in its likely spins, first in def2-SVP, from the neutral's structure, from forms that the potential proposed and, with up to 8 atoms, from stretched and bent ones. It's the lowest form that any start reached, even if its bonds changed. Other isomers weren't searched for, and may lie lower. For TiH3(SH)⁺, a low form with other bonds that the search had passed over was then tried in ωB97M-V. Whatever its spin, such a further form is given only if, with the shared terms, it's over 0.05 eV below the first in ωB97M-V, and below it in another functional too.", "energies": "Differences of single points on those structures, with all electrons and scalar relativity (X2C), in x2c-TZVPPall with diffuse s, p and d functions (on H, x2c-TZVPall with a diffuse s). Each electronic state is the lowest found in ωB97X-D3(BJ), and the other methods start from it. Open shells are unrestricted, and so is a singlet where that was found to lower it. The main method is ωB97M-V, whose VV10 term is added after convergence, and B2GP-PLYP is a double hybrid. Each species has the spin that is lowest in ωB97M-V, unless all three other functionals put another lower. PBE0, and r²SCAN more so, tend to spread a hole or an extra electron too widely, which makes such ions too stable. An anion counts only if it holds its electron, in ωB97M-V and at its own structure, since the energy of one that doesn't depends on the basis.", "CCSD(T)": "On BHandHLYP's determinant of the same state, in x2c-QZVPPall with diffuse s to f functions (on H, x2c-TZVPPall with diffuse s and p). The empty orbitals are cut to the natural ones with fillings over about 10⁻⁴, and MP2 adds the rest. The valence is correlated, with the outer core of groups 1 to 12 and the filled d shell of groups 13 and 14. It isn't extrapolated to a complete basis.", "shared_terms": "Every method's value includes the same spin–orbit shift, from two-component X2C with Boettger's screening, in a split-valence basis, with 30% exact and 70% non-collinear Slater exchange, whose spin part is scaled where a transition metal's spin would otherwise change. In tests that scaling itself lowered a state by up to 0.14 eV (2% of an ionisation energy), and which states had it isn't recorded. The shift can also miss much of a degenerate level's lowering, which matters most in small radicals of heavy metals. Adiabatic values and thresholds are for 0 K, with the same unscaled zero-point energies. Vertical ones have none. An affinity is positive where the anion lies below the neutral.", "neutrals_whose_search_was_refined_in_PBE0-D3(BJ)_in_dft": ["TiH3(SH)", "TiH3", "SH"]}, "checks_against_measurements": ["On 24 measured vertical ionisation energies of transition metals' compounds (d⁰ and d¹⁰ halides and oxides, metallocenes and two carbonyls), ωB97M-V is off by a mean of 0.22 eV (2.3%), which passes the limit of 5% that was set beforehand, as do its trends. It had no case like this one, so this counts as unchecked.", "On 23 measured adiabatic ionisation energies of transition metals' compounds (small oxides, carbonyls, Cp compounds and three monofluorides), ωB97M-V is off by a mean of 0.22 eV (2.9%), which passes the limit of 5% that was set beforehand, as do its trends. It had no case like this one, so this counts as unchecked.", "On 36 measured adiabatic electron affinities of transition metals' compounds (mostly oxides and carbonyls, with only two halides), ωB97M-V is off by a mean of 0.20 eV (9.8%), which passes the limit of 12% that was set beforehand, as do its trends. It had no case like this one, so this counts as unchecked.", "On 14 measured vertical detachment energies (two thirds of them of metal halides' closed-shell anions), ωB97M-V is off by a mean of 0.13 eV (2.7%), but that is too few to judge. It gave no value for 1 more. Its mean signed error is -2.0%, and its largest is 0.22 eV. Its differences between related molecules are 17% off, and 5 of the 5 that are clearly not zero have the right sign. The other methods' mean errors are PBE0-D3(BJ) 11.1% on 14, r²SCAN-D4 15.0% on 14, B2GP-PLYP-D3(BJ) 5.4% on 14, CCSD(T) 1.2% on 14.", "On 16 measured thresholds of dissociative ionisation (of halomethanes, three hydrides and three carbonyls), ωB97M-V is off by a mean of 0.25 eV (2.1%), which passes the limit of 3% that was set beforehand, as do its trends. It had no case like this one, so this counts as unchecked.", "Vertical affinities and the other thresholds have no check of their own."], "check_of_the_search": "120 of these molecules, of up to 25 atoms, were drawn at random and calculated again from other starts, with twice the search. Of 63 main-group ones, 59 kept their ionisation energies and adiabatic affinity within 0.05 eV (about 0.5% of an ionisation energy), and in 1 a value changed by over 0.2 eV or only one search found the ion. Of 57 with a transition metal, 54 kept their ionisation energies and adiabatic affinity within 0.05 eV (about 0.5% of an ionisation energy), and in none a value changed by over 0.2 eV or only one search found the ion.", "check_in_a_second_code": "Psi4 1.11 repeated ωB97M-V's single points for 56 small molecules drawn at random, from its own first guess and with no search for the electronic state. Of 99 adiabatic ionisation energies and affinities, 88 agree within 0.02 eV (about 0.2% of an ionisation energy, or 1% of an affinity), and 9 differ by over 0.1 eV. In 8 of those Psi4's total energies are the higher, as they would be if it stopped in a higher state. The median difference is 0.3 meV. ", "doubts": ["Some of these results are doubtful; see the notes after them."], "ionisation": {"vertical_ionisation_energy": {"eV": {"ωB97M-V": 10.49, "PBE0-D3(BJ)": 10.4, "r²SCAN-D4": 10.35, "B2GP-PLYP-D3(BJ)": 10.52, "CCSD(T)": 10.56}, "agreement": "They agree on its sign, and span 0.21 eV (2% of ωB97M-V's).", "of_which_eV": {"spin–orbit": 0.0}}, "adiabatic_ionisation_energy": {"the_ion_is": "rearranged", "eV": {"ωB97M-V": 7.51, "PBE0-D3(BJ)": 7.44, "r²SCAN-D4": 7.62, "B2GP-PLYP-D3(BJ)": 7.56, "CCSD(T)": 7.68}, "agreement": "They agree on its sign, and span 0.24 eV (3% of ωB97M-V's).", "of_which_eV": {"zero-point": 0.09, "spin–orbit": 0.0}}, "the_ion's_relaxation_from_the_neutral's_structure_in_ωB97M-V_eV": -3.08, "the_orbital_that_is_emptied_in_ωB97M-V": {"percent_on": {"S 3p": 86, "Ti 3d": 9}, "rms_radius_Å": 1.4, "without_that_electron_it_is_a": "doublet"}, "notes": ["TiH3(SH)⁺ has 1 new H–H contact at a bonding distance (0.77 Å).", "A spectrum is unlikely to show the adiabatic value, since that form is so unlike the neutral, and a barrier may lie between them.", "In the search's def2-SVP, the lowest form with the neutral's bonds is a doublet 2.7 eV higher, which may not be a minimum."]}, "attachment": {"vertical_electron_affinity": {"eV": {"ωB97M-V": 1.55, "PBE0-D3(BJ)": 1.46, "r²SCAN-D4": 1.25, "B2GP-PLYP-D3(BJ)": 1.33, "CCSD(T)": 1.42}, "agreement": "They agree on its sign, and span 0.30 eV (19% of ωB97M-V's).", "of_which_eV": {"spin–orbit": 0.0}}, "adiabatic_electron_affinity": {"eV": {"ωB97M-V": 2.03, "PBE0-D3(BJ)": 1.93, "r²SCAN-D4": 1.72, "B2GP-PLYP-D3(BJ)": 1.8, "CCSD(T)": 1.87}, "agreement": "They agree on its sign, and span 0.31 eV (15% of ωB97M-V's).", "of_which_eV": {"zero-point": 0.08, "spin–orbit": 0.0}}, "anion's_vertical_detachment_energy": {"eV": {"ωB97M-V": 2.3, "PBE0-D3(BJ)": 2.16, "r²SCAN-D4": 1.92, "B2GP-PLYP-D3(BJ)": 2.03, "CCSD(T)": 2.09}, "agreement": "They agree on its sign, and span 0.38 eV (17% of ωB97M-V's).", "of_which_eV": {"spin–orbit": 0.0}}, "the_ion's_relaxation_from_the_neutral's_structure_in_ωB97M-V_eV": -0.4, "the_extra_electron's_orbital_in_the_relaxed_anion_in_ωB97M-V": {"percent_on": {"Ti 3d": 93, "beyond the free atoms' filled and partly filled shells": 5}, "rms_radius_Å": 1.1, "without_that_electron_it_is_a": "singlet"}}, "breaking": {"a_threshold_is": "The least energy that an electron has to bring, for two parts at rest in their lowest forms. An ion can appear later than that, since no barrier or rate of breaking is calculated, and attachment happens only at the molecule's resonances, which aren't calculated either. A negative threshold means that the step gives out energy. To break a bond into neutrals or an ion pair, an electron usually has to excite the molecule first, which can take several eV more than the energy given. Only the breaks that are listed were calculated, and another, such as one within a ligand or the loss of H2 or HX, may need less.", "breaks": [{"parts": [{"species": "TiH2(SH)", "name": "dihydrido(sulfanyl)titanium", "spins": {"TiH2(SH)": "doublet", "TiH2(SH)⁺": "triplet", "TiH2(SH)⁻": "triplet"}, "in_ωB97M-V_eV": {"adiabatic ionisation energy, to TiH2(SH)⁺ (rearranged)": 7.13, "adiabatic electron affinity": 1.52}, "notes": ["TiH2(SH)⁺ has 1 new H–H contact at a bonding distance (0.77 Å).", "In the search's def2-SVP, the lowest form with the neutral's bonds is a singlet 1.3 eV higher, which may not be a minimum."]}, {"species": "H", "name": "hydrogen atom", "spins": {"H": "doublet", "H⁺": "singlet", "H⁻": "singlet"}, "in_ωB97M-V_eV": {"adiabatic ionisation energy": 13.45, "adiabatic electron affinity": 0.76}}], "thresholds": [{"bond dissociation energy at 0 K": "TiH3(SH) → TiH2(SH) + H", "eV": {"ωB97M-V": 2.23, "PBE0-D3(BJ)": 2.19, "r²SCAN-D4": 2.43, "B2GP-PLYP-D3(BJ)": 2.31, "CCSD(T)": 2.41}, "agreement": "They agree on its sign, and span 0.24 eV (11% of ωB97M-V's).", "of_which_eV": {"zero-point": -0.2, "spin–orbit": 0.0}}, {"dissociative ionisation": "e⁻ + TiH3(SH) → TiH2(SH)⁺ (rearranged) + H + 2 e⁻", "eV": {"ωB97M-V": 9.37, "PBE0-D3(BJ)": 9.26, "r²SCAN-D4": 9.64, "B2GP-PLYP-D3(BJ)": 9.4, "CCSD(T)": 9.72}, "agreement": "They agree on its sign, and span 0.46 eV (5% of ωB97M-V's).", "of_which_eV": {"zero-point": -0.09, "spin–orbit": 0.0}, "dissociation_energy_of_TiH3(SH)⁺_into_these_in_ωB97M-V_eV": 1.86}, {"dissociative ionisation": "e⁻ + TiH3(SH) → TiH2(SH) + H⁺ + 2 e⁻", "eV": {"ωB97M-V": 15.69, "PBE0-D3(BJ)": 15.82, "r²SCAN-D4": 16.03, "B2GP-PLYP-D3(BJ)": 15.89, "CCSD(T)": 16.01}, "agreement": "They agree on its sign, and span 0.34 eV (2% of ωB97M-V's).", "of_which_eV": {"zero-point": -0.2, "spin–orbit": 0.0}, "dissociation_energy_of_TiH3(SH)⁺_into_these_in_ωB97M-V_eV": 8.18}, {"dissociative attachment": "e⁻ + TiH3(SH) → TiH2(SH)⁻ + H", "eV": {"ωB97M-V": 0.72, "PBE0-D3(BJ)": 0.74, "r²SCAN-D4": 1.07, "B2GP-PLYP-D3(BJ)": 0.95, "CCSD(T)": 1.03}, "agreement": "They agree on its sign, and span 0.35 eV (49% of ωB97M-V's).", "of_which_eV": {"zero-point": -0.27, "spin–orbit": 0.0}, "dissociation_energy_of_TiH3(SH)⁻_into_these_in_ωB97M-V_eV": 2.75}, {"dissociative attachment": "e⁻ + TiH3(SH) → TiH2(SH) + H⁻", "eV": {"ωB97M-V": 1.47, "PBE0-D3(BJ)": 1.6, "r²SCAN-D4": 1.75, "B2GP-PLYP-D3(BJ)": 1.8, "CCSD(T)": 1.69}, "agreement": "They agree on its sign, and span 0.33 eV (22% of ωB97M-V's).", "of_which_eV": {"zero-point": -0.2, "spin–orbit": 0.0}, "dissociation_energy_of_TiH3(SH)⁻_into_these_in_ωB97M-V_eV": 3.5}, {"ion pair": "e⁻ + TiH3(SH) → TiH2(SH)⁺ (rearranged) + H⁻ + e⁻", "eV": {"ωB97M-V": 8.6, "PBE0-D3(BJ)": 8.67, "r²SCAN-D4": 8.96, "B2GP-PLYP-D3(BJ)": 8.89, "CCSD(T)": 9.0}, "agreement": "They agree on its sign, and span 0.40 eV (5% of ωB97M-V's).", "of_which_eV": {"zero-point": -0.09, "spin–orbit": 0.0}}]}, {"parts": [{"species": "TiH3", "name": "titanium trihydride", "spins": {"TiH3": "doublet", "TiH3⁺": "triplet", "TiH3⁻": "triplet"}, "in_ωB97M-V_eV": {"adiabatic ionisation energy, to TiH3⁺ (rearranged)": 7.07, "adiabatic electron affinity": 1.21}, "notes": ["TiH3⁺ has 1 new H–H contact at a bonding distance (0.77 Å).", "In the search's def2-SVP, the lowest form with the neutral's bonds is a triplet 3.1 eV higher, which may not be a minimum."]}, {"species": "SH", "name": "sulfanyl radical", "spins": {"SH": "doublet", "SH⁺": "triplet", "SH⁻": "singlet"}, "in_ωB97M-V_eV": {"adiabatic ionisation energy": 10.39, "adiabatic electron affinity": 2.27}}], "thresholds": [{"bond dissociation energy at 0 K": "TiH3(SH) → TiH3 + SH", "eV": {"ωB97M-V": 3.1, "PBE0-D3(BJ)": 3.2, "r²SCAN-D4": 3.45, "B2GP-PLYP-D3(BJ)": 3.32, "CCSD(T)": 3.37}, "agreement": "They agree on its sign, and span 0.35 eV (11% of ωB97M-V's).", "of_which_eV": {"zero-point": -0.14, "spin–orbit": -0.03}}, {"dissociative ionisation": "e⁻ + TiH3(SH) → TiH3⁺ (rearranged) + SH + 2 e⁻", "eV": {"ωB97M-V": 10.17, "PBE0-D3(BJ)": 10.24, "r²SCAN-D4": 10.65, "B2GP-PLYP-D3(BJ)": 10.33, "CCSD(T)": 10.6}, "agreement": "They agree on its sign, and span 0.48 eV (5% of ωB97M-V's).", "of_which_eV": {"zero-point": -0.03, "spin–orbit": -0.03}, "dissociation_energy_of_TiH3(SH)⁺_into_these_in_ωB97M-V_eV": 2.66}, {"dissociative ionisation": "e⁻ + TiH3(SH) → TiH3 + SH⁺ + 2 e⁻", "eV": {"ωB97M-V": 13.49, "PBE0-D3(BJ)": 13.56, "r²SCAN-D4": 13.82, "B2GP-PLYP-D3(BJ)": 13.61, "CCSD(T)": 13.71}, "agreement": "They agree on its sign, and span 0.33 eV (2% of ωB97M-V's).", "of_which_eV": {"zero-point": -0.15, "spin–orbit": 0.0}, "dissociation_energy_of_TiH3(SH)⁺_into_these_in_ωB97M-V_eV": 5.98}, {"dissociative attachment": "e⁻ + TiH3(SH) → TiH3⁻ + SH", "eV": {"ωB97M-V": 1.89, "PBE0-D3(BJ)": 2.02, "r²SCAN-D4": 2.31, "B2GP-PLYP-D3(BJ)": 2.23, "CCSD(T)": 2.26}, "agreement": "They agree on its sign, and span 0.42 eV (22% of ωB97M-V's).", "of_which_eV": {"zero-point": -0.22, "spin–orbit": -0.03}, "dissociation_energy_of_TiH3(SH)⁻_into_these_in_ωB97M-V_eV": 3.92}, {"dissociative attachment": "e⁻ + TiH3(SH) → TiH3 + SH⁻", "eV": {"ωB97M-V": 0.83, "PBE0-D3(BJ)": 1.01, "r²SCAN-D4": 1.24, "B2GP-PLYP-D3(BJ)": 1.14, "CCSD(T)": 1.12}, "agreement": "They agree on its sign, and span 0.41 eV (49% of ωB97M-V's).", "of_which_eV": {"zero-point": -0.14, "spin–orbit": 0.0}, "dissociation_energy_of_TiH3(SH)⁻_into_these_in_ωB97M-V_eV": 2.86}, {"ion pair": "e⁻ + TiH3(SH) → TiH3⁺ (rearranged) + SH⁻ + e⁻", "eV": {"ωB97M-V": 7.9, "PBE0-D3(BJ)": 8.05, "r²SCAN-D4": 8.44, "B2GP-PLYP-D3(BJ)": 8.15, "CCSD(T)": 8.35}, "agreement": "They agree on its sign, and span 0.54 eV (7% of ωB97M-V's).", "of_which_eV": {"zero-point": -0.03, "spin–orbit": 0.0}}]}], "notes": ["In ωB97M-V the lowest dissociative ionisation here is e⁻ + TiH3(SH) → TiH2(SH)⁺ (rearranged) + H + 2 e⁻, at 9.37 eV. It's the lowest in the other methods too.", "Of the thresholds given, the lowest whose ion keeps its own bonds is e⁻ + TiH3(SH) → TiH3 + SH⁺ + 2 e⁻, at 13.49 eV.", "In ωB97M-V the lowest dissociative attachment here is e⁻ + TiH3(SH) → TiH2(SH)⁻ + H, at 0.72 eV. It's the lowest in the other methods too."]}, "structures": [{"species": "TiH3(SH)", "spin": "singlet", "in_ωB97X-D3(BJ)": {"parts": [{"part": "Ti", "count": 1, "Hirshfeld_charge_e": 0.48}, {"part": "H", "count": 3, "distances_Å": {"Ti–H": 1.686}, "Hirshfeld_charge_e": -0.14}, {"part": "SH", "count": 1, "distances_Å": {"Ti–S": 2.244}, "Hirshfeld_charge_e": -0.07}], "angles_degrees": {"H–Ti–H": [109, 111], "H–Ti–S": [109]}, "zero_point_energy_eV": 0.713, "harmonic_wavenumbers_cm⁻¹": "118 317 349 389 513 559 589 610 1776 1785 1832 2667", "atoms_Å": "Ti 0.000 0.000 0.000; H 1.009 -0.687 -1.163; H 0.068 1.689 -0.068; H 0.463 -0.554 1.523; S -2.112 -0.646 -0.396; H -2.309 0.683 -0.545"}}, {"species": "TiH3(SH)⁺", "spin": "doublet", "⟨S²⟩_in_ωB97M-V": 0.76, "starts_relaxed": {"by the learned potential": 20, "by DFT": 8}, "in_ωB97X-D3(BJ)": {"parts": [{"part": "Ti", "count": 1, "Hirshfeld_charge_e": 0.82, "Hirshfeld_spin": 1.02}, {"part": "H", "count": 1, "distances_Å": {"Ti–H": 1.663}, "Hirshfeld_charge_e": -0.1, "Hirshfeld_spin": -0.01}, {"part": "H", "count": 1, "distances_Å": {"Ti–H": 2.073}, "Hirshfeld_charge_e": 0.09, "Hirshfeld_spin": 0.02}, {"part": "H", "count": 1, "distances_Å": {"Ti–H": 2.039}, "Hirshfeld_charge_e": 0.1, "Hirshfeld_spin": 0.02}, {"part": "SH", "count": 1, "distances_Å": {"Ti–S": 2.21}, "Hirshfeld_charge_e": 0.09, "Hirshfeld_spin": -0.04}], "angles_degrees": {"H–Ti–H": [22, 73, 93], "H–Ti–S": [103, 105, 111]}, "zero_point_energy_eV": 0.807, "harmonic_wavenumbers_cm⁻¹": "146 191 244 320 408 472 542 1009 1087 1859 2676 4067", "atoms_Å": "Ti 0.000 0.000 0.000; H 1.232 -1.108 0.145; H 0.528 0.969 1.755; H 0.802 0.259 1.856; S -1.959 -0.936 0.413; H -2.532 0.266 0.640"}}, {"species": "TiH3(SH)⁻", "spin": "doublet", "⟨S²⟩_in_ωB97M-V": 0.76, "starts_relaxed": {"by the learned potential": 24, "by DFT": 9}, "in_ωB97X-D3(BJ)": {"parts": [{"part": "Ti", "count": 1, "Hirshfeld_charge_e": 0.09, "Hirshfeld_spin": 0.96}, {"part": "H", "count": 3, "distances_Å": {"Ti–H": 1.791}, "Hirshfeld_charge_e": -0.25, "Hirshfeld_spin": 0.0}, {"part": "SH", "count": 1, "distances_Å": {"Ti–S": 2.39}, "Hirshfeld_charge_e": -0.35, "Hirshfeld_spin": 0.03}], "angles_degrees": {"H–Ti–H": [105, 106, 114], "H–Ti–S": [108, 115]}, "zero_point_energy_eV": 0.637, "harmonic_wavenumbers_cm⁻¹": "161 263 318 327 479 480 507 572 1448 1452 1563 2708", "atoms_Å": "Ti 0.000 0.000 0.000; H 1.023 -0.933 -1.136; H 0.544 1.683 0.278; H 0.167 -0.823 1.580; S -2.224 0.066 -0.872; H -1.870 0.729 -1.987"}}], "notes_on_the_results": {"doubts": ["ωB97M-V is 0.45 eV from CCSD(T) for e⁻ + TiH3(SH) → TiH3⁺ (rearranged) + SH⁻ + e⁻ (and over 0.35 eV for 4 more thresholds), so the main value is unsure.", "CCSD(T) is unsure, since its triples move it by 0.68 eV for e⁻ + TiH3(SH) → TiH3⁺ (rearranged) + SH + 2 e⁻."]}, "run_times": ["ωB97X-D3(BJ) relaxations of a neutral species, with its vibrations, and its single points in four functionals and with spin–orbit coupling, and its ions at that structure, its Hartree–Fock orbitals and its dipole in small fields, in PySCF, 5 runs (1 to 6 atoms): 6 to 354 s each on 4 vCPUs (AMD EPYC, Intel Xeon).", "CCSD(T) in a quadruple-zeta basis, in PySCF, 6 runs (5 to 6 atoms): 82 to 449 s each on 8 vCPUs (AMD EPYC, Intel Xeon).", "search over the ions' shapes, conformers and spins, with the learned potential OrbMol-v2, 3 runs (4 to 6 atoms): 29 to 35 s each on 4 vCPUs (AMD EPYC).", "ωB97X-D3(BJ) relaxations of a cation, with its vibrations, and its single points in four functionals and with spin–orbit coupling, in PySCF, 5 runs (1 to 6 atoms): 4 to 784 s each on 4 vCPUs (AMD EPYC).", "ωB97X-D3(BJ) relaxations of an anion, with its vibrations, and its single points in four functionals and with spin–orbit coupling, in PySCF, 5 runs (1 to 6 atoms): 4 to 581 s each on 4 vCPUs (AMD EPYC).", "ωB97X-D3(BJ) relaxations of a cation, with a single point in ωB97M-V, in PySCF (6 atoms): 24 s on 4 vCPUs (AMD EPYC).", "search over shapes, conformers and spins, with the learned potential OrbMol-v2 (5 atoms): 15 s on 4 vCPUs (AMD EPYC).", "CCSD(T) in a quadruple-zeta basis, in PySCF, 9 runs (1 to 4 atoms): 4 to 68 s each on 4 vCPUs (AMD EPYC)."]}